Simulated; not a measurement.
{"material": "amorphous Pr₀.₉Sc₀.₁O₁.₅ on monolayer MoS₂", "family": "amorphous insulators on monolayer channels", "design": {"channel": "MoS2", "host": "Pr", "guest": "Sc", "share": 0.1, "nitrogen": 0}, "what": "one periodic stack of amorphous Pr₀.₉Sc₀.₁O₁.₅ and monolayer MoS₂, with two interfaces", "formula": "Mo12Pr36Sc4H8O64S24", "method": "A stack is periodic, with one perfect trigonal prismatic sheet of 12 formula units between the two faces of a film of the insulator. The film was melted and quenched alone by the learned potential PET-MAD, with every mass set to 25 u, and four hydrogens on each face, which extra anions balance (two H₂O in an oxide). Restraints kept it within 21 Å, the anions apart, and each hydrogen on an anion near its face. That potential, with D3's dispersion, laid the sheet on the film and set the stack's height. Then r²SCAN+rVV10 relaxed its atoms for up to about eight steps at Γ, and r²SCAN at one other k-point lined up the sheet and the film's middle by the potentials at their atoms. The insulator's edges are medians over 6 cells of the glass alone, which PET-MAD quenched and r²SCAN relaxed. They are from PBE0 with 1/ε∞ of exact exchange, in one snapshot of PET-MAD's zero-point and 300 K vibrations. The sheet is cut from the 2H crystal, as r²SCAN+rVV10 relaxes that. Its edges are the free sheet's in HSE06, each moved as spin–orbit coupling moves r²SCAN's. The code is our DFT code, but for the crystal, the spin–orbit shifts and the glass's ε∞, which are VASP's.", "check_against_measurements": {"summary": "This method failed its check, against 20 barriers for holes by photoemission on MoS₂ and WS₂ of one or more layers. A change of insulator was 1.31 eV off (root mean square), where 0.5 was allowed and predicting no change gives 1.28. The values were 1.0 eV off, and the worst, one each of TiO₂ and ZnO, 2.5 eV. Three changes of channel on silica were 0.95 eV off, against 0.57. Six conduction edges by internal photoemission were from 0.4 eV too low to 1.4 eV too high. These figures are from before hydrogen was tethered to the anions in the melt. The channel's gap, which the barrier for electrons subtracts, is unchecked, as are the density, the permittivity and the bonds.", "properties": {}}, "known_limit": "Where our DFT code holds a lanthanide's 4f shell in the core, it uses pslibrary's PAW files with an added f projector. That projector was set by agreement with VASP, so a repeat in VASP isn't wholly independent.", "caveats": ["The barriers rest on the dipoles of the film's faces, which the potential and the assumed amount of hydrogen set, and the standard errors leave that out. The potential feels no long-range field, and nothing keeps a film unpolarised. So a stack's barriers are for the film's middle, between faces whose own can differ by 2 eV. An insulator that is grown on a sheet may meet it quite differently, and its screening of the sheet's gap isn't included.", "A stack has a gap if r²SCAN gives it over 0.3 eV at its one k-point. The others are averaged in, and the mean is unsound if they are the majority.", "The learned potential treated Pr as La. DFT has Pr with its 4f shell in the core, so the edges leave out any 4f levels.", "By our own rule, a cell is partly crystallised if its cations' strongest Bragg peak is over half a perfect crystal's. Glassy ones have 0.15 to 0.4 of it, and some lie between.", "The hybrid's gaps of these glasses can miss those of real films by about 2 eV either way. Silica's is 9.9 eV against a measured 8.9 (Afanas'ev and Stesmans, 2000).", "The quick quench leaves defects in some films, such as molecules of water, or silicon with under four anions."], "this_stack": {"electron_barrier_ev": 3.785, "hole_barrier_ev": -0.916, "r2scan_gap_at_one_k_point_ev": 0.209}, "mean_of_all_stacks": {"electron_barrier_ev": 3.476, "hole_barrier_ev": -0.607, "percent_with_a_gap": 75.0}, "partly_crystallised": false, "strongest_bragg_peak_of_the_cations": 0.487, "closest_pair_across_without_hydrogen": {"atoms": "S–O", "angstrom": 2.9}, "hydrogens_on_no_anion": 0, "oxygens_with_two_or_more_hydrogens": 0, "quench_ps": 15.6, "structure_from_learned_potential": {"lattice_angstrom": [[11.0, 0.0, 0.0], [-5.5, 9.526, 0.0], [0.0, 0.0, 24.431]], "sites_fractional": [["Mo", 0.1922, 0.7131, 0.0425], ["S", 0.8578, 0.3782, 0.9805], ["S", 0.8599, 0.3815, 0.1085], ["Mo", 0.3589, 0.0462, 0.0451], ["S", 0.0248, 0.7122, 0.9788], ["S", 0.0281, 0.7153, 0.1051], ["Mo", 0.1921, 0.2146, 0.0444], ["S", 0.8563, 0.8786, 0.9799], ["S", 0.8587, 0.8792, 0.1068], ["Mo", 0.3579, 0.5459, 0.0443], ["S", 0.0258, 0.2136, 0.9803], ["S", 0.0254, 0.2136, 0.1078], ["Mo", 0.5258, 0.8801, 0.0446], ["S", 0.1916, 0.545, 0.9798], ["S", 0.1896, 0.5473, 0.1062], ["Mo", 0.5253, 0.3807, 0.0452], ["S", 0.1944, 0.0491, 0.981], ["S", 0.1909, 0.0468, 0.1066], ["Mo", 0.6913, 0.7114, 0.0441], ["S", 0.3593, 0.38, 0.9811], ["S", 0.3576, 0.3798, 0.1084], ["Mo", 0.8596, 0.0469, 0.0439], ["S", 0.5254, 0.7142, 0.9811], ["S", 0.5253, 0.7132, 0.1081], ["Mo", 0.6929, 0.2138, 0.0454], ["S", 0.361, 0.8812, 0.9804], ["S", 0.3573, 0.8776, 0.1077], ["Mo", 0.8579, 0.5461, 0.0435], ["S", 0.5264, 0.2144, 0.9832], ["S", 0.525, 0.2132, 0.109], ["Mo", 0.025, 0.8797, 0.0425], ["S", 0.69, 0.545, 0.9801], ["S", 0.6925, 0.5471, 0.1082], ["Mo", 0.0246, 0.3792, 0.0439], ["S", 0.6918, 0.0477, 0.9808], ["S", 0.6936, 0.0464, 0.1086], ["O", 0.774, 0.3176, 0.6001], ["Pr", 0.5704, 0.0087, 0.7351], ["Pr", 0.4872, 0.8095, 0.404], ["O", 0.3193, 0.5608, 0.4344], ["Pr", 0.8538, 0.2434, 0.84], ["Pr", 0.9629, 0.3274, 0.5508], ["Pr", 0.9313, 0.664, 0.5971], ["O", 0.6784, 0.749, 0.4312], ["Pr", 0.0145, 0.7762, 0.7499], ["Sc", 0.3124, 0.9879, 0.6164], ["O", 0.2425, 0.8703, 0.2554], ["O", 0.8246, 0.2004, 0.7479], ["O", 0.0116, 0.615, 0.688], ["O", 0.6539, 0.5805, 0.2592], ["Sc", 0.3812, 0.0791, 0.2694], ["Pr", 0.0419, 0.8994, 0.2213], ["O", 0.8403, 0.7346, 0.8139], ["O", 0.2087, 0.4291, 0.5488], ["O", 0.3771, 0.2697, 0.8529], ["Pr", 0.8846, 0.3788, 0.6856], ["O", 0.1946, 0.9192, 0.8575], ["Pr", 0.5886, 0.3185, 0.5416], ["Pr", 0.8251, 0.2036, 0.4165], ["O", 0.0697, 0.567, 0.5817], ["O", 0.9941, 0.2089, 0.6333], ["O", 0.9051, 0.8098, 0.6687], ["O", 0.847, 0.9978, 0.3635], ["O", 0.5873, 0.8145, 0.3031], ["O", 0.0128, 0.453, 0.4598], ["Pr", 0.7001, 0.4905, 0.8214], ["O", 0.4519, 0.4238, 0.5376], ["O", 0.7643, 0.9274, 0.7427], ["Pr", 0.2539, 0.6829, 0.6707], ["O", 0.2396, 0.4682, 0.6894], ["Sc", 0.5579, 0.3717, 0.6959], ["O", 0.6138, 0.0076, 0.8276], ["Pr", 0.25, 0.655, 0.5136], ["Pr", 0.8747, 0.562, 0.4405], ["O", 0.1336, 0.8723, 0.5696], ["Pr", 0.2915, 0.3513, 0.6229], ["Pr", 0.1582, 0.8107, 0.3532], ["O", 0.1127, 0.0243, 0.7638], ["O", 0.8674, 0.2856, 0.3214], ["O", 0.539, 0.0263, 0.2342], ["Pr", 0.2698, 0.3365, 0.4712], ["Pr", 0.5961, 0.978, 0.5621], ["O", 0.0667, 0.2296, 0.4093], ["O", 0.2806, 0.817, 0.4417], ["O", 0.9217, 0.6361, 0.2208], ["Pr", 0.983, 0.1226, 0.7257], ["O", 0.3037, 0.0644, 0.3458], ["O", 0.5436, 0.2797, 0.2841], ["O", 0.3518, 0.2991, 0.7188], ["Pr", 0.6229, 0.6679, 0.5271], ["O", 0.2465, 0.8926, 0.696], ["Pr", 0.4047, 0.3873, 0.2519], ["O", 0.268, 0.3573, 0.3222], ["O", 0.3091, 0.5316, 0.2202], ["Pr", 0.1188, 0.099, 0.8535], ["O", 0.3716, 0.8329, 0.602], ["O", 0.598, 0.0579, 0.3787], ["O", 0.4333, 0.0729, 0.5479], ["O", 0.7123, 0.5062, 0.3677], ["O", 0.9948, 0.572, 0.3536], ["O", 0.7681, 0.5494, 0.5246], ["O", 0.4617, 0.7617, 0.7274], ["Pr", 0.5327, 0.2411, 0.3849], ["O", 0.9468, 0.0417, 0.2514], ["Pr", 0.6549, 0.7256, 0.6862], ["O", 0.0231, 0.8413, 0.4277], ["Pr", 0.8049, 0.4588, 0.2909], ["Pr", 0.7453, 0.7439, 0.3406], ["O", 0.8932, 0.0499, 0.8598], ["Pr", 0.9076, 0.9618, 0.457], ["Pr", 0.7076, 0.8446, 0.832], ["O", 0.4795, 0.1592, 0.6659], ["O", 0.7052, 0.3134, 0.4547], ["Pr", 0.9884, 0.9961, 0.5968], ["Pr", 0.3405, 0.4613, 0.7747], ["O", 0.5015, 0.7976, 0.5038], ["Pr", 0.388, 0.7641, 0.2501], ["O", 0.5233, 0.5894, 0.8551], ["O", 0.5856, 0.4996, 0.6353], ["O", 0.727, 0.4034, 0.736], ["Pr", 0.1443, 0.4701, 0.3679], ["Sc", 0.3013, 0.0945, 0.7207], ["Pr", 0.2382, 0.9859, 0.4851], ["O", 0.2533, 0.1382, 0.2397], ["O", 0.1067, 0.2764, 0.8014], ["O", 0.1119, 0.1082, 0.5138], ["Pr", 0.4651, 0.0846, 0.8635], ["O", 0.9814, 0.8427, 0.3083], ["O", 0.3941, 0.2184, 0.4555], ["O", 0.2091, 0.1044, 0.64], ["O", 0.6784, 0.2875, 0.8645], ["O", 0.4357, 0.0917, 0.7764], ["O", 0.3024, 0.703, 0.3343], ["O", 0.6636, 0.839, 0.6058], ["Pr", 0.0978, 0.1161, 0.3297], ["O", 0.8594, 0.8251, 0.5357], ["Pr", 0.7588, 0.0565, 0.2849], ["O", 0.8093, 0.0985, 0.504], ["O", 0.5738, 0.5346, 0.7512], ["O", 0.9515, 0.5131, 0.8141], ["H", 0.2517, 0.4973, 0.1878], ["H", 0.9336, 0.5992, 0.1869], ["H", 0.5558, 0.0578, 0.1967], ["H", 0.7029, 0.6198, 0.2246], ["H", 0.49, 0.5782, 0.8923], ["H", 0.0178, 0.5667, 0.8425], ["H", 0.1538, 0.856, 0.8879], ["H", 0.4036, 0.3321, 0.8847]]}, "structure_after_r2scan": {"lattice_angstrom": [[11.0, 0.0, 0.0], [-5.5, 9.526, 0.0], [0.0, 0.0, 24.431]], "sites_fractional": [["Mo", 0.215, 0.7534, 0.041], ["S", 0.8803, 0.4181, 0.9776], ["S", 0.8808, 0.4197, 0.1059], ["Mo", 0.3809, 0.0867, 0.0425], ["S", 0.0471, 0.7528, 0.9773], ["S", 0.0487, 0.7528, 0.1045], ["Mo", 0.2139, 0.2532, 0.0436], ["S", 0.8793, 0.9187, 0.9785], ["S", 0.881, 0.9183, 0.1069], ["Mo", 0.3809, 0.5865, 0.0432], ["S", 0.0474, 0.2522, 0.9788], ["S", 0.0471, 0.2537, 0.1071], ["Mo", 0.5487, 0.9204, 0.0428], ["S", 0.215, 0.5855, 0.9779], ["S", 0.2134, 0.5879, 0.1059], ["Mo", 0.5474, 0.4187, 0.0421], ["S", 0.2141, 0.0887, 0.9791], ["S", 0.2131, 0.0847, 0.1064], ["Mo", 0.7143, 0.7522, 0.0428], ["S", 0.3798, 0.4195, 0.9792], ["S", 0.3827, 0.4194, 0.1067], ["Mo", 0.8813, 0.0857, 0.0429], ["S", 0.5479, 0.7536, 0.9791], ["S", 0.5478, 0.7533, 0.1071], ["Mo", 0.7141, 0.2528, 0.0423], ["S", 0.3835, 0.9212, 0.9781], ["S", 0.3802, 0.9191, 0.106], ["Mo", 0.8804, 0.5854, 0.0415], ["S", 0.548, 0.2528, 0.9784], ["S", 0.5473, 0.2526, 0.1068], ["Mo", 0.0468, 0.9195, 0.0416], ["S", 0.7135, 0.5858, 0.9777], ["S", 0.7145, 0.5849, 0.1059], ["Mo", 0.0475, 0.42, 0.0423], ["S", 0.7157, 0.0868, 0.9784], ["S", 0.715, 0.087, 0.1067], ["O", 0.7772, 0.3541, 0.6043], ["Pr", 0.5784, 0.9833, 0.738], ["Pr", 0.4736, 0.7809, 0.4048], ["O", 0.3032, 0.528, 0.4336], ["Pr", 0.8513, 0.2224, 0.8386], ["Pr", 0.9444, 0.3153, 0.5563], ["Pr", 0.9243, 0.6497, 0.5939], ["O", 0.6689, 0.7329, 0.4326], ["Pr", 0.9936, 0.7944, 0.7359], ["Sc", 0.3194, 0.9775, 0.6162], ["O", 0.2372, 0.8509, 0.2539], ["O", 0.8196, 0.1807, 0.7481], ["O", 0.002, 0.6139, 0.6904], ["O", 0.6461, 0.5602, 0.261], ["Sc", 0.3761, 0.0598, 0.2696], ["Pr", 0.0404, 0.885, 0.2232], ["O", 0.8626, 0.7263, 0.82], ["O", 0.1853, 0.3929, 0.5497], ["O", 0.3847, 0.268, 0.8632], ["Pr", 0.8787, 0.3727, 0.6899], ["O", 0.2183, 0.9517, 0.8777], ["Pr", 0.5779, 0.3008, 0.5439], ["Pr", 0.8174, 0.1835, 0.4208], ["O", 0.0831, 0.5619, 0.5861], ["O", 0.9264, 0.1824, 0.6337], ["O", 0.8775, 0.7874, 0.6587], ["O", 0.8408, 0.9765, 0.3649], ["O", 0.579, 0.7919, 0.3071], ["O", 0.0017, 0.434, 0.4599], ["Pr", 0.7178, 0.4834, 0.8173], ["O", 0.4414, 0.404, 0.5371], ["O", 0.7594, 0.9028, 0.7461], ["Pr", 0.2317, 0.6696, 0.6695], ["O", 0.1859, 0.4312, 0.6917], ["Sc", 0.5457, 0.3786, 0.6972], ["O", 0.6117, 0.9932, 0.8305], ["Pr", 0.2281, 0.6164, 0.5074], ["Pr", 0.8597, 0.54, 0.4403], ["O", 0.1453, 0.8522, 0.5725], ["Pr", 0.2974, 0.3408, 0.6211], ["Pr", 0.1508, 0.7906, 0.3538], ["O", 0.113, 0.0337, 0.7669], ["O", 0.8525, 0.2664, 0.3243], ["O", 0.5375, 0.0013, 0.2361], ["Pr", 0.2514, 0.3053, 0.4736], ["Pr", 0.5868, 0.9568, 0.5561], ["O", 0.056, 0.2081, 0.409], ["O", 0.2661, 0.7921, 0.4401], ["O", 0.909, 0.6189, 0.2194], ["Pr", 0.0339, 0.178, 0.7206], ["O", 0.292, 0.0467, 0.3438], ["O", 0.5372, 0.2591, 0.2857], ["O", 0.3439, 0.3043, 0.7251], ["Pr", 0.6161, 0.6495, 0.5279], ["O", 0.2283, 0.894, 0.6946], ["Pr", 0.3993, 0.3665, 0.255], ["O", 0.2432, 0.3377, 0.317], ["O", 0.3241, 0.5249, 0.2132], ["Pr", 0.1287, 0.115, 0.8531], ["O", 0.4121, 0.8615, 0.6247], ["O", 0.5896, 0.0335, 0.3818], ["O", 0.4325, 0.0498, 0.5446], ["O", 0.6952, 0.4804, 0.3695], ["O", 0.9825, 0.5539, 0.3533], ["O", 0.754, 0.5315, 0.5234], ["O", 0.4361, 0.7206, 0.731], ["Pr", 0.5245, 0.2147, 0.3872], ["O", 0.938, 0.0241, 0.251], ["Pr", 0.6381, 0.7204, 0.6824], ["O", 0.0114, 0.8165, 0.4257], ["Pr", 0.7952, 0.4415, 0.2934], ["Pr", 0.74, 0.7255, 0.3424], ["O", 0.8965, 0.0419, 0.8716], ["Pr", 0.9031, 0.9394, 0.4576], ["Pr", 0.7236, 0.8315, 0.8324], ["O", 0.4382, 0.1855, 0.6504], ["O", 0.6953, 0.2885, 0.4586], ["Pr", 0.947, 0.9852, 0.5961], ["Pr", 0.3485, 0.4873, 0.7733], ["O", 0.4768, 0.7631, 0.5053], ["Pr", 0.385, 0.7447, 0.2538], ["O", 0.5151, 0.5923, 0.8571], ["O", 0.5491, 0.5031, 0.6368], ["O", 0.7031, 0.378, 0.7353], ["Pr", 0.1277, 0.4456, 0.368], ["Sc", 0.293, 0.0958, 0.7187], ["Pr", 0.227, 0.9607, 0.4874], ["O", 0.2535, 0.1221, 0.2362], ["O", 0.1148, 0.2952, 0.8096], ["O", 0.1004, 0.0806, 0.5155], ["Pr", 0.47, 0.0918, 0.8565], ["O", 0.9752, 0.8269, 0.3085], ["O", 0.3763, 0.1905, 0.4546], ["O", 0.1506, 0.1061, 0.6535], ["O", 0.6856, 0.2861, 0.8707], ["O", 0.4454, 0.0896, 0.7671], ["O", 0.2891, 0.6774, 0.335], ["O", 0.6737, 0.8333, 0.5994], ["Pr", 0.0894, 0.0954, 0.3313], ["O", 0.8604, 0.8007, 0.5345], ["Pr", 0.7507, 0.0368, 0.2905], ["O", 0.8128, 0.0829, 0.5078], ["O", 0.5844, 0.5427, 0.7536], ["O", 0.9367, 0.4704, 0.8092], ["H", 0.2257, 0.4642, 0.2055], ["H", 0.9333, 0.582, 0.1881], ["H", 0.5617, 0.0392, 0.1996], ["H", 0.7009, 0.5997, 0.2282], ["H", 0.4754, 0.592, 0.8923], ["H", 0.0239, 0.5423, 0.8245], ["H", 0.1474, 0.856, 0.8708], ["H", 0.4298, 0.367, 0.8719]]}, "definitions": "The barrier for holes is the channel's valence edge less the insulator's, and that for electrons is the insulator's conduction edge less the channel's. By our own rule, the glass's valence edge passes over one filled level for every 20 anions, which in oxides usually puts it 0.2 to 0.7 eV under the highest, and with nitrogen can put it further. Its conduction edge passes over up to as many empty levels that are spread over fewer than ten atoms.", "run_times": ["r²SCAN and HSE06 on the channel in our DFT code, 2 runs (3 to 12 atoms): 8 to 30 s each on 16 vCPUs (AMD EPYC, Intel Xeon).", "melt, quench and vibrations of the glass with PET-MAD, 6 runs (95 atoms): 1,530 to 3,794 s each on 4 vCPUs (AMD EPYC).", "r²SCAN relaxation of the glass in our DFT code, 6 runs (95 atoms): 206 to 412 s each on 16 vCPUs (AMD EPYC).", "levels of the glass in our DFT code, once with HSE06 and twice with dielectric-dependent PBE0, 6 runs (95 atoms): 290 to 715 s each on 16 vCPUs (AMD EPYC, Intel Xeon).", "melt and quench of the film with PET-MAD, 16 runs (112 atoms): 1,298 to 3,862 s each on 4 vCPUs (AMD EPYC, Intel Xeon).", "relaxation of the sheet on the film with PET-MAD and D3, 16 runs (148 atoms): 189 to 588 s each on 4 vCPUs (AMD EPYC, Intel Xeon).", "r²SCAN+rVV10 relaxation of the stack in our DFT code, 16 runs (148 atoms): 79 to 340 s each on 16 vCPUs (AMD EPYC, Intel Xeon)."]}